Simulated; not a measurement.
{"formula": "Y2Au3GaAl4", "space_group": "P-4m2", "property": "electric field gradients and quadrupole couplings", "method": {"name": "r²SCAN", "program": "dft", "known_error": "These runs use's own PAW data, which differ from the ground state's."}, "notes": ["The gradients are for atoms at rest. Vzz is the tensor's principal value of largest size. A coupling is the size of eQVzz/h, for the isotope's tabulated quadrupole moment Q (Stone, IAEA, INDC(NDS)-0833, 2021). A site's number counts its element's sites in the structure's order.", "Spin–orbit coupling is left out, which can move the gradients at and beside Au. In our tests it moved some heavy elements' by next to nothing, and Bi's in Bi₂Se₃ by over half.", "At Y, Ga, Al1, Al2 and Al3, a coarser mesh of k-points may change the gradient by up to a quarter, or by 0.04 × 10²¹ V/m² where it is small."], "caution": "Some of these results are doubtful; see the notes after them.", "values": {"sites": {"Y": {"Vzz_1e21_V_per_m2": 4.5, "asymmetry": 0.28}, "Au1": {"Vzz_1e21_V_per_m2": -19.3, "asymmetry": 0.0, "Vzz_axis": "along c", "isotope": "197Au", "quadrupole_coupling_size_MHz": 255, "highest_NQR_line_MHz": 128}, "Au2": {"Vzz_1e21_V_per_m2": 4.04, "asymmetry": 0.23, "Vzz_axis": "along c (towards a neighbouring Al)", "isotope": "197Au", "quadrupole_coupling_size_MHz": 53.5, "highest_NQR_line_MHz": 27.0}, "Ga": {"Vzz_1e21_V_per_m2": -7.36, "asymmetry": 0.0, "isotope": "69Ga", "quadrupole_coupling_size_MHz": 30.4, "highest_NQR_line_MHz": 15.2}, "Al1": {"Vzz_1e21_V_per_m2": -0.4, "asymmetry": 0.0, "isotope": "27Al", "quadrupole_coupling_size_MHz": 1.43, "highest_NQR_line_MHz": 0.428}, "Al2": {"Vzz_1e21_V_per_m2": -0.35, "asymmetry": 0.0, "isotope": "27Al", "quadrupole_coupling_size_MHz": 1.23, "highest_NQR_line_MHz": 0.369}, "Al3": {"Vzz_1e21_V_per_m2": 0.84, "asymmetry": 0.43, "isotope": "27Al", "quadrupole_coupling_size_MHz": 2.96, "highest_NQR_line_MHz": 0.859}}}, "structure": {"cell": {"a": 4.246, "c": 10.697}, "sites": [["Y", "2g", 0, 0.5, 0.2467], ["Au", "1a", 0, 0, 0], ["Au", "2g", 0, 0.5, 0.6346], ["Ga", "1b", 0.5, 0.5, 0], ["Al", "1c", 0.5, 0.5, 0.5], ["Al", "1d", 0, 0, 0.5], ["Al", "2g", 0, 0.5, 0.8628]], "relaxed_in": "r²SCAN", "starting_structure": "a calculated one from the Alexandria database"}, "ground_state": {"method": "r²SCAN", "program": "dft", "energy_above_hull_meV_per_atom": 3, "magnetic_order": "none"}, "notes_on_the_results": {"notes": ["At Au2, a coarser mesh of k-points changes the gradient by 7%.", "By Löwdin's projections in the DFT code, Au1's d orbitals hold 9.56 electrons, and dxy + dx²−y² − (dxz + dyz)/2 − dz² is +0.01, with z along the axis of Vzz; Au2's d orbitals hold 9.53 electrons, and dxy + dx²−y² − (dxz + dyz)/2 − dz² is +0.02, with z along the axis of Vzz. These counts move charge from anions to cations, so they compare only between sites with like neighbours, and to about 0.03 electron. A positive imbalance makes Vzz more positive, but uneven p orbitals, which aren't counted, often outweigh it.", "The gradient at Au1 and Au2 is less sure than the known error says. Those of linear gold(I) were 11 to 38% too small, and those of square-planar gold(III) up to 1.9 mm/s off, most of all where the measured one is near zero."]}, "run_times": {"this_property": ["r²SCAN single point with electric field gradients (10 atoms, 2,000 k-points): 2.5 min on 4 vCPUs (Intel Xeon).", "r²SCAN single point with electric field gradients on a coarser k-mesh as a check (10 atoms, 968 k-points): 52 s on 4 vCPUs (Intel Xeon).", "r²SCAN single point (10 atoms, 432 k-points): 25 s on 4 vCPUs (AMD EPYC).", "Together these used 15 vCPU-minutes."]}}